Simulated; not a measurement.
{"formula": "Nb6PtAl", "space_group": "Pm-3", "property": "magnetic ground state among collinear orders", "method": {"name": "r²SCAN", "program": "dft", "known_error": "On metals with no moment on V to Ni or in an f shell in our tests, it told rightly whether a magnet has a net moment or is an antiferromagnet in 4 of 7, gave moments to 7 of 18 that have no magnetic order, and made weak magnets' moments several times too large. Its competing phases and elements may have used any of our builds. Put on one zero, their energies agreed within 0.13 meV per atom in nine of ten, but about one magnetic run in fifty ended in another state."}, "notes": ["The moments are spins alone, and a site's is that within a sphere whose radius is about 0.4 of its atom's shortest bond.", "The values with spin–orbit coupling rest on a further run, with no atom moved and the spins started along c. All the others leave it out.", "The polarisation is averaged over about 0.1 eV."], "caution": "Some of these results are doubtful; see the notes after them.", "structure": {"cell": {"a": 5.175}, "sites": [["Nb", "6f", 0.2478, 0, 0.5], ["Pt", "1a", 0, 0, 0], ["Al", "1b", 0.5, 0.5, 0.5]], "relaxed_in": "r²SCAN", "starting_structure": "a calculated one, made by putting other elements into a structure from the Materials Project or the Crystallography Open Database and relaxing it with the learned potential PET-OMat"}, "values": {"magnetic_order": "ferromagnetic", "kind_of_order_is_decided_in_this_method": false, "net_moment_μB_per_formula_unit": 0.8, "magnetisation_T": 0.068, "site_moments_μB": {"Nb": 0.07, "Pt": 0.07}, "spin_polarisation_at_fermi_level_percent": 20, "with_spin_orbit": {"net_spin_moment_μB_per_formula_unit": 0.0}, "without_it_on_the_same_k_points": {"net_spin_moment_μB_per_formula_unit": 0.61}, "list_of_orders": [{"order": "parallel spins", "energy_meV_per_magnetic_atom": -0.8}, {"order": "no moments", "energy_meV_per_magnetic_atom": 0}]}, "ground_state": {"method": "r²SCAN", "program": "dft", "energy_above_hull_meV_per_atom": 16}, "notes_on_the_results": {"notes": ["By their coarse meshes of k-points, the list's energies can be several meV off.", "The magnetic order is undecided, since the lowest states are too close to rank with confidence. One of them has no moments, and the values are for another. DFT often gives a metal weak moments that the real one lacks, so this one's may not be real.", "This is the lowest state found from seven collinear starts. The list's distances and energies, per Nb or Pt atom, are from rougher runs with fewer k-points, on the structure relaxed from parallel spins. With the full k-points, and relaxed only where that promised a gain, the best other state lies 1.1 meV per Nb or Pt atom higher.", "Its states at the Fermi level have no value with spin–orbit coupling, since the ground state and the further runs with it and without it don't all have the same net moment, which may or may not be the coupling's doing.", "The moments vanish in a run with spin–orbit coupling, so the magnetic order that is given may exist only without it."]}}